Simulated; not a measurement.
{"material": "amorphous Al₀.₈Ta₀.₂O₁.₄₆N₀.₁₆ on GaN", "family": "amorphous insulators on GaN and silicon carbide", "design": {"channel": "GaN", "host": "Al", "guest": "Ta", "share": 0.2, "nitrogen": 0.1}, "what": "one periodic stack of amorphous Al₀.₈Ta₀.₂O₁.₄₆N₀.₁₆ and GaN(0001), with two interfaces", "formula": "Al37Ga120Ta9H18N128O75", "method": "Quenched from the melt with the learned potential PET-MAD, and partly relaxed in r²SCAN with the channel's inner planes held. The barriers use this stack's line-up, HSE06 edges for the channel, and dielectric-dependent PBE0 edges for the vibrating glass. The channel is two mirrored halves, whose backs are capped with hydrogen and face each other across a gap.", "check_against_measurements": {"summary": "Barriers for holes were compared with 18 photoemission values from three groups, mostly of simple oxides on GaN. A change of insulator within one group's values was 0.63 eV off, against 1.03 eV for predicting no change, but among the metal oxides alone it was hardly better than predicting no change. Barriers for electrons failed the same check (1.6 eV off, no better than no change), and oxynitrides, the interface's own dipole and the other properties are unchecked.", "properties": {"barrier for holes": {"bar": "missed, with an error in a change of 0.63 eV, where 0.5 was allowed and predicting no change gives 1.03", "least_change_taken_as_resolved": "0.65 eV"}}, "failed": {"barrier for electrons": "an error in a change of 1.63 eV, against a bar of 0.50 and 1.60 for predicting no change"}}, "known_limit": "Against 12 measured cases on GaN and SiC, ten of this method's conduction edges were within about 0.8 eV, as often high as low. MgO's was about 3 eV too low, and that of an oxide of Al and Ti 1.5 eV too high. So a change in the barrier for electrons between insulators was no better than predicting none.", "caveats": ["By our own rule, a cell is partly crystallised if its cations' strongest Bragg peak is over half a perfect crystal's. Glassy ones have 0.15 to 0.4 of it, and some lie between.", "The hybrid's gaps of these glasses can miss those of real films by about 2 eV either way. Silica's is 9.9 eV against a measured 8.9 (Afanas'ev and Stesmans, 2000), and MgO's barriers on GaN are 2.3 eV for holes and 0.1 for electrons, against a measured 1.2 and 2.8 (Supardan and colleagues, 2019)."], "against_photoemission": "This very pair wasn't compared. In the check's Al₂O₃ on GaN, the insulator's conduction edge over the channel's valence edge is 0.13 eV above the median of 3 series of measurements (whose values span 0.8 eV), and the barrier for holes is within 0.1 eV of the median of 2 series of measurements (whose values span 0.8 eV). Nitrogen moves the valence edge, and this design may miss by another amount.", "quench_ps": 13.8, "partly_crystallised": false, "strongest_bragg_peak_of_the_cations": 0.299, "barriers_ev": {"electrons": 2.545, "holes": 0.567}, "r2scan_gap_at_one_k_point_ev": 1.058, "largest_force_left_ev_angstrom": 0.122, "structure_from_learned_potential": {"lattice_angstrom": [[9.567, 5.524, 0.0], [-9.567, 5.524, 0.0], [0.0, 0.0, 45.992]], "sites_fractional": [["Ga", 0.9944, 0.4943, 0.6103], ["Ga", 0.1608, 0.8256, 0.609], ["Ga", 0.0007, 0.0029, 0.6095], ["Ga", 0.1759, 0.3395, 0.6124], ["Ga", 0.3293, 0.6642, 0.6085], ["Ga", 0.3348, 0.1689, 0.6119], ["Ga", 0.5026, 0.5009, 0.6117], ["Ga", 0.6594, 0.8292, 0.6072], ["Ga", 0.4992, 0.9992, 0.6091], ["Ga", 0.6644, 0.3317, 0.6082], ["Ga", 0.8354, 0.6743, 0.6105], ["Ga", 0.83, 0.1625, 0.6084], ["N", 0.1609, 0.6597, 0.5952], ["N", 0.3299, 0.9977, 0.5977], ["N", 0.1689, 0.1691, 0.5971], ["N", 0.3406, 0.505, 0.5957], ["N", 0.495, 0.8331, 0.5947], ["N", 0.4983, 0.3342, 0.5962], ["N", 0.6666, 0.6657, 0.5954], ["N", 0.8304, 0.9957, 0.5957], ["N", 0.665, 0.1655, 0.5949], ["N", 0.8321, 0.5034, 0.5972], ["N", 0.0008, 0.8373, 0.5954], ["N", 0.0013, 0.3303, 0.5972], ["Ga", 0.1659, 0.6656, 0.5532], ["Ga", 0.3327, 0.0001, 0.5542], ["Ga", 0.1676, 0.1676, 0.5543], ["Ga", 0.3348, 0.5005, 0.5537], ["Ga", 0.499, 0.8332, 0.5528], ["Ga", 0.4992, 0.3338, 0.5538], ["Ga", 0.6663, 0.6655, 0.5534], ["Ga", 0.8334, 0.9993, 0.5532], ["Ga", 0.6664, 0.1663, 0.5529], ["Ga", 0.8337, 0.5012, 0.5539], ["Ga", 0.9998, 0.8338, 0.5533], ["Ga", 0.0014, 0.3334, 0.5541], ["N", 0.0, 0.5, 0.5397], ["N", 0.1667, 0.8333, 0.5397], ["N", 0.0, 0.0, 0.5397], ["N", 0.1667, 0.3333, 0.5397], ["N", 0.3333, 0.6667, 0.5397], ["N", 0.3333, 0.1667, 0.5397], ["N", 0.5, 0.5, 0.5397], ["N", 0.6667, 0.8333, 0.5397], ["N", 0.5, 0.0, 0.5397], ["N", 0.6667, 0.3333, 0.5397], ["N", 0.8333, 0.6667, 0.5397], ["N", 0.8333, 0.1667, 0.5397], ["Ga", 0.0, 0.5, 0.4971], ["Ga", 0.1667, 0.8333, 0.4971], ["Ga", 0.0, 0.0, 0.4971], ["Ga", 0.1667, 0.3333, 0.4971], ["Ga", 0.3333, 0.6667, 0.4971], ["Ga", 0.3333, 0.1667, 0.4971], ["Ga", 0.5, 0.5, 0.4971], ["Ga", 0.6667, 0.8333, 0.4971], ["Ga", 0.5, 0.0, 0.4971], ["Ga", 0.6667, 0.3333, 0.4971], ["Ga", 0.8333, 0.6667, 0.4971], ["Ga", 0.8333, 0.1667, 0.4971], ["N", 0.1667, 0.6667, 0.4832], ["N", 0.3333, 1.0, 0.4832], ["N", 0.1667, 0.1667, 0.4832], ["N", 0.3333, 0.5, 0.4832], ["N", 0.5, 0.8333, 0.4832], ["N", 0.5, 0.3333, 0.4832], ["N", 0.6667, 0.6667, 0.4832], ["N", 0.8333, 1.0, 0.4832], ["N", 0.6667, 0.1667, 0.4832], ["N", 0.8333, 0.5, 0.4832], ["N", 0.0, 0.8333, 0.4832], ["N", 1.0, 0.3333, 0.4832], ["Ga", 0.1667, 0.6667, 0.4406], ["Ga", 0.3333, 1.0, 0.4406], ["Ga", 0.1667, 0.1667, 0.4406], ["Ga", 0.3333, 0.5, 0.4406], ["Ga", 0.5, 0.8333, 0.4406], ["Ga", 0.5, 0.3333, 0.4406], ["Ga", 0.6667, 0.6667, 0.4406], ["Ga", 0.8333, 1.0, 0.4406], ["Ga", 0.6667, 0.1667, 0.4406], ["Ga", 0.8333, 0.5, 0.4406], ["Ga", 0.0, 0.8333, 0.4406], ["Ga", 1.0, 0.3333, 0.4406], ["N", 0.0, 0.5, 0.4267], ["N", 0.1667, 0.8333, 0.4267], ["N", 0.0, 0.0, 0.4267], ["N", 0.1667, 0.3333, 0.4267], ["N", 0.3333, 0.6667, 0.4267], ["N", 0.3333, 0.1667, 0.4267], ["N", 0.5, 0.5, 0.4267], ["N", 0.6667, 0.8333, 0.4267], ["N", 0.5, 0.0, 0.4267], ["N", 0.6667, 0.3333, 0.4267], ["N", 0.8333, 0.6667, 0.4267], ["N", 0.8333, 0.1667, 0.4267], ["Ga", 0.0, 0.5, 0.3842], ["Ga", 0.1667, 0.8333, 0.3842], ["Ga", 0.0, 0.0, 0.3842], ["Ga", 0.1667, 0.3333, 0.3842], ["Ga", 0.3333, 0.6667, 0.3842], ["Ga", 0.3333, 0.1667, 0.3842], ["Ga", 0.5, 0.5, 0.3842], ["Ga", 0.6667, 0.8333, 0.3842], ["Ga", 0.5, 0.0, 0.3842], ["Ga", 0.6667, 0.3333, 0.3842], ["Ga", 0.8333, 0.6667, 0.3842], ["Ga", 0.8333, 0.1667, 0.3842], ["N", 0.1667, 0.6667, 0.3703], ["N", 0.3333, 1.0, 0.3703], ["N", 0.1667, 0.1667, 0.3703], ["N", 0.3333, 0.5, 0.3703], ["N", 0.5, 0.8333, 0.3703], ["N", 0.5, 0.3333, 0.3703], ["N", 0.6667, 0.6667, 0.3703], ["N", 0.8333, 1.0, 0.3703], ["N", 0.6667, 0.1667, 0.3703], ["N", 0.8333, 0.5, 0.3703], ["N", 0.0, 0.8333, 0.3703], ["N", 1.0, 0.3333, 0.3703], ["H", 0.3333, 1.0, 0.3481], ["H", 0.1667, 0.1667, 0.3481], ["H", 0.3333, 0.5, 0.3481], ["H", 0.5, 0.8333, 0.3481], ["H", 0.6667, 0.6667, 0.3481], ["H", 0.6667, 0.1667, 0.3481], ["H", 0.8333, 0.5, 0.3481], ["H", 0.0, 0.8333, 0.3481], ["H", 1.0, 0.3333, 0.3481], ["Ga", 0.9999, 0.5007, 0.0013], ["Ga", 0.1628, 0.8275, 0.9985], ["Ga", 0.0033, 0.0014, 0.0006], ["Ga", 0.1602, 0.3303, 0.003], ["Ga", 0.3341, 0.6734, 0.9988], ["Ga", 0.3318, 0.1701, 0.9994], ["Ga", 0.4982, 0.4945, 0.997], ["Ga", 0.6612, 0.8279, 0.9999], ["Ga", 0.5002, 0.0069, 0.001], ["Ga", 0.6692, 0.3412, 0.0051], ["Ga", 0.8341, 0.6692, 0.0013], ["Ga", 0.8334, 0.1728, 0.0016], ["N", 0.1683, 0.6674, 0.0144], ["N", 0.3278, 0.9992, 0.0122], ["N", 0.1661, 0.1661, 0.0157], ["N", 0.334, 0.5023, 0.011], ["N", 0.5004, 0.8383, 0.0136], ["N", 0.4968, 0.3337, 0.0146], ["N", 0.6624, 0.6617, 0.0138], ["N", 0.8311, 0.9992, 0.0115], ["N", 0.6662, 0.1701, 0.016], ["N", 0.8386, 0.5075, 0.0155], ["N", 0.0008, 0.8343, 0.0144], ["N", 0.9975, 0.3354, 0.0165], ["Ga", 0.1672, 0.6672, 0.0564], ["Ga", 0.3318, 0.9997, 0.0557], ["Ga", 0.1668, 0.166, 0.0572], ["Ga", 0.3344, 0.5011, 0.0555], ["Ga", 0.4999, 0.8339, 0.0563], ["Ga", 0.4984, 0.3335, 0.0568], ["Ga", 0.6658, 0.6652, 0.0562], ["Ga", 0.8332, 0.9997, 0.0558], ["Ga", 0.6666, 0.1665, 0.0576], ["Ga", 0.8352, 0.5019, 0.0575], ["Ga", 0.0008, 0.8335, 0.0565], ["Ga", 0.9995, 0.3338, 0.0577], ["N", 0.0, 0.5, 0.0704], ["N", 0.1667, 0.8333, 0.0704], ["N", 0.0, 0.0, 0.0704], ["N", 0.1667, 0.3333, 0.0704], ["N", 0.3333, 0.6667, 0.0704], ["N", 0.3333, 0.1667, 0.0704], ["N", 0.5, 0.5, 0.0704], ["N", 0.6667, 0.8333, 0.0704], ["N", 0.5, 0.0, 0.0704], ["N", 0.6667, 0.3333, 0.0704], ["N", 0.8333, 0.6667, 0.0704], ["N", 0.8333, 0.1667, 0.0704], ["Ga", 0.0, 0.5, 0.1129], ["Ga", 0.1667, 0.8333, 0.1129], ["Ga", 0.0, 0.0, 0.1129], ["Ga", 0.1667, 0.3333, 0.1129], ["Ga", 0.3333, 0.6667, 0.1129], ["Ga", 0.3333, 0.1667, 0.1129], ["Ga", 0.5, 0.5, 0.1129], ["Ga", 0.6667, 0.8333, 0.1129], ["Ga", 0.5, 0.0, 0.1129], ["Ga", 0.6667, 0.3333, 0.1129], ["Ga", 0.8333, 0.6667, 0.1129], ["Ga", 0.8333, 0.1667, 0.1129], ["N", 0.1667, 0.6667, 0.1269], ["N", 0.3333, 1.0, 0.1269], ["N", 0.1667, 0.1667, 0.1269], ["N", 0.3333, 0.5, 0.1269], ["N", 0.5, 0.8333, 0.1269], ["N", 0.5, 0.3333, 0.1269], ["N", 0.6667, 0.6667, 0.1269], ["N", 0.8333, 1.0, 0.1269], ["N", 0.6667, 0.1667, 0.1269], ["N", 0.8333, 0.5, 0.1269], ["N", 0.0, 0.8333, 0.1269], ["N", 1.0, 0.3333, 0.1269], ["Ga", 0.1667, 0.6667, 0.1694], ["Ga", 0.3333, 1.0, 0.1694], ["Ga", 0.1667, 0.1667, 0.1694], ["Ga", 0.3333, 0.5, 0.1694], ["Ga", 0.5, 0.8333, 0.1694], ["Ga", 0.5, 0.3333, 0.1694], ["Ga", 0.6667, 0.6667, 0.1694], ["Ga", 0.8333, 1.0, 0.1694], ["Ga", 0.6667, 0.1667, 0.1694], ["Ga", 0.8333, 0.5, 0.1694], ["Ga", 0.0, 0.8333, 0.1694], ["Ga", 1.0, 0.3333, 0.1694], ["N", 0.0, 0.5, 0.1833], ["N", 0.1667, 0.8333, 0.1833], ["N", 0.0, 0.0, 0.1833], ["N", 0.1667, 0.3333, 0.1833], ["N", 0.3333, 0.6667, 0.1833], ["N", 0.3333, 0.1667, 0.1833], ["N", 0.5, 0.5, 0.1833], ["N", 0.6667, 0.8333, 0.1833], ["N", 0.5, 0.0, 0.1833], ["N", 0.6667, 0.3333, 0.1833], ["N", 0.8333, 0.6667, 0.1833], ["N", 0.8333, 0.1667, 0.1833], ["Ga", 0.0, 0.5, 0.2259], ["Ga", 0.1667, 0.8333, 0.2259], ["Ga", 0.0, 0.0, 0.2259], ["Ga", 0.1667, 0.3333, 0.2259], ["Ga", 0.3333, 0.6667, 0.2259], ["Ga", 0.3333, 0.1667, 0.2259], ["Ga", 0.5, 0.5, 0.2259], ["Ga", 0.6667, 0.8333, 0.2259], ["Ga", 0.5, 0.0, 0.2259], ["Ga", 0.6667, 0.3333, 0.2259], ["Ga", 0.8333, 0.6667, 0.2259], ["Ga", 0.8333, 0.1667, 0.2259], ["N", 0.1667, 0.6667, 0.2398], ["N", 0.3333, 1.0, 0.2398], ["N", 0.1667, 0.1667, 0.2398], ["N", 0.3333, 0.5, 0.2398], ["N", 0.5, 0.8333, 0.2398], ["N", 0.5, 0.3333, 0.2398], ["N", 0.6667, 0.6667, 0.2398], ["N", 0.8333, 1.0, 0.2398], ["N", 0.6667, 0.1667, 0.2398], ["N", 0.8333, 0.5, 0.2398], ["N", 0.0, 0.8333, 0.2398], ["N", 1.0, 0.3333, 0.2398], ["H", 0.3333, 1.0, 0.262], ["H", 0.1667, 0.1667, 0.262], ["H", 0.3333, 0.5, 0.262], ["H", 0.5, 0.8333, 0.262], ["H", 0.6667, 0.6667, 0.262], ["H", 0.6667, 0.1667, 0.262], ["H", 0.8333, 0.5, 0.262], ["H", 0.0, 0.8333, 0.262], ["H", 1.0, 0.3333, 0.262], ["O", 0.5792, 0.5237, 0.6507], ["O", 0.1795, 0.0074, 0.8261], ["N", 0.5057, 0.348, 0.706], ["O", 0.3341, 0.7178, 0.9589], ["Al", 0.7963, 0.9846, 0.779], ["O", 0.2293, 0.1562, 0.7741], ["O", 0.4453, 0.4495, 0.8956], ["N", 0.9426, 0.517, 0.858], ["O", 0.8174, 0.6255, 0.7553], ["O", 0.1492, 0.4657, 0.9243], ["O", 0.5085, 0.2408, 0.9214], ["Ta", 0.6693, 0.3061, 0.7198], ["Al", 0.3166, 0.1692, 0.8389], ["O", 0.9857, 0.8487, 0.9086], ["Al", 0.4802, 0.8241, 0.6632], ["N", 0.9396, 0.0107, 0.8078], ["Al", 0.1864, 0.857, 0.8145], ["Al", 0.1614, 0.8523, 0.7154], ["O", 0.5504, 0.2367, 0.7569], ["Al", 0.5386, 0.6293, 0.8871], ["O", 0.2469, 0.4531, 0.7982], ["Al", 0.4948, 0.4966, 0.721], ["O", 0.9715, 0.7834, 0.702], ["O", 0.7013, 0.8749, 0.7512], ["Al", 0.1605, 0.6323, 0.9406], ["O", 0.8001, 0.1303, 0.648], ["O", 0.2207, 0.7635, 0.8411], ["O", 0.2468, 0.3855, 0.6481], ["O", 0.4494, 0.2258, 0.8124], ["O", 0.5385, 0.1426, 0.6952], ["O", 0.3554, 0.5076, 0.7056], ["O", 0.8408, 0.7322, 0.6497], ["O", 0.0083, 0.5183, 0.7837], ["O", 0.3262, 0.9493, 0.7894], ["O", 0.607, 0.7594, 0.9619], ["O", 0.9348, 0.1753, 0.9191], ["O", 0.8612, 0.7428, 0.8521], ["Al", 0.6692, 0.6538, 0.945], ["Al", 0.1482, 0.1679, 0.9464], ["Ta", 0.6641, 0.2236, 0.9449], ["O", 0.2093, 0.2431, 0.8327], ["Al", 0.1481, 0.6515, 0.6655], ["O", 0.7896, 0.255, 0.6937], ["O", 0.8169, 0.3534, 0.7471], ["Al", 0.4175, 0.3382, 0.929], ["N", 0.746, 0.2564, 0.9056], ["O", 0.1648, 0.6937, 0.9047], ["O", 0.6625, 0.6663, 0.7056], ["Al", 0.1673, 0.3786, 0.831], ["Ta", 0.1426, 0.618, 0.8677], ["O", 0.6597, 0.3048, 0.648], ["O", 0.5219, 0.4885, 0.9552], ["O", 0.2357, 0.2784, 0.9173], ["O", 0.3072, 0.0318, 0.7298], ["Ta", 0.3653, 0.1054, 0.7677], ["Al", 0.4924, 0.7832, 0.9371], ["Al", 0.2702, 0.4491, 0.9009], ["Al", 0.8212, 0.6445, 0.7164], ["Al", 0.8811, 0.6076, 0.8336], ["Al", 0.8991, 0.8345, 0.8175], ["Al", 0.0172, 0.8566, 0.666], ["O", 0.5233, 0.9906, 0.6497], ["O", 0.5997, 0.78, 0.6463], ["O", 0.636, 0.9448, 0.9244], ["Al", 0.9873, 0.659, 0.7712], ["O", 0.8336, 0.7036, 0.961], ["O", 0.0424, 0.9944, 0.9605], ["O", 0.6974, 0.6906, 0.9075], ["Al", 0.6177, 0.411, 0.6711], ["O", 0.3017, 0.6459, 0.7483], ["N", 0.2056, 0.4815, 0.8646], ["O", 0.1186, 0.7759, 0.9592], ["O", 0.7814, 0.9271, 0.6888], ["Al", 0.3009, 0.6423, 0.7107], ["Al", 0.1239, 0.1115, 0.8045], ["Al", 0.6101, 0.7974, 0.8229], ["O", 0.0885, 0.264, 0.9667], ["O", 0.7024, 0.9796, 0.8138], ["Al", 0.8493, 0.8112, 0.8861], ["O", 0.8833, 0.1581, 0.7662], ["Ta", 0.383, 0.5917, 0.776], ["O", 0.4906, 0.7882, 0.7004], ["O", 0.8257, 0.2243, 0.963], ["O", 0.9979, 0.0043, 0.6505], ["O", 0.657, 0.3089, 0.8549], ["Al", 0.2069, 0.3645, 0.685], ["O", 0.0976, 0.7668, 0.6467], ["N", 0.7677, 0.4813, 0.698], ["O", 0.5571, 0.0222, 0.8791], ["O", 0.9914, 0.2845, 0.817], ["O", 0.3179, 0.2142, 0.9612], ["N", 0.9946, 0.7433, 0.8064], ["Ta", 0.8934, 0.3222, 0.7811], ["O", 0.23, 0.7529, 0.6975], ["Al", 0.9025, 0.0743, 0.6697], ["O", 0.3747, 0.1926, 0.6511], ["Al", 0.6601, 0.8356, 0.7157], ["O", 0.0206, 0.4925, 0.962], ["Al", 0.827, 0.3382, 0.8686], ["O", 0.8257, 0.9558, 0.8772], ["O", 0.8362, 0.1855, 0.8606], ["Al", 0.6589, 0.1556, 0.6659], ["Ta", 0.7709, 0.0686, 0.898], ["O", 0.2308, 0.2276, 0.6998], ["O", 0.1091, 0.775, 0.7487], ["O", 0.9994, 0.4887, 0.6509], ["O", 0.424, 0.6563, 0.9097], ["Al", 0.0024, 0.3295, 0.9438], ["Al", 0.6826, 0.5983, 0.7807], ["O", 0.4619, 0.7348, 0.802], ["Al", 0.6826, 0.7023, 0.6651], ["O", 0.0168, 0.2435, 0.6825], ["Al", 0.6285, 0.3214, 0.816], ["O", 0.6881, 0.3754, 0.9655], ["O", 0.738, 0.2614, 0.8043], ["Ta", 0.5396, 0.1745, 0.8838], ["O", 0.719, 0.5048, 0.8107], ["O", 0.7243, 0.7491, 0.8023], ["O", 0.3157, 0.698, 0.6484], ["O", 0.1361, 0.4995, 0.6936], ["N", 0.5177, 0.54, 0.7607], ["O", 0.5812, 0.715, 0.8552], ["Al", 0.8663, 0.1087, 0.8296], ["O", 0.5262, 0.0568, 0.9621], ["Al", 0.0024, 0.8278, 0.9444], ["Al", 0.9624, 0.3694, 0.6814], ["Ta", 0.3421, 0.1542, 0.6909], ["O", 0.3661, 0.1418, 0.872], ["O", 0.1878, 0.9664, 0.6833]]}, "structure_after_r2scan": {"lattice_angstrom": [[9.567, 5.524, 0.0], [-9.567, 5.524, 0.0], [0.0, 0.0, 45.992]], "sites_fractional": [["Ga", 0.9959, 0.4929, 0.6105], ["Ga", 0.162, 0.8234, 0.6091], ["Ga", 0.0023, 0.0013, 0.6096], ["Ga", 0.1778, 0.3381, 0.6123], ["Ga", 0.3312, 0.663, 0.6083], ["Ga", 0.3355, 0.167, 0.612], ["Ga", 0.5056, 0.5003, 0.6126], ["Ga", 0.6603, 0.8274, 0.6072], ["Ga", 0.5002, 0.9976, 0.6093], ["Ga", 0.6655, 0.3302, 0.6088], ["Ga", 0.8365, 0.6732, 0.6106], ["Ga", 0.8312, 0.1606, 0.6087], ["N", 0.1623, 0.6579, 0.5951], ["N", 0.3311, 0.996, 0.5976], ["N", 0.17, 0.1676, 0.5969], ["N", 0.3429, 0.5039, 0.5959], ["N", 0.4965, 0.8322, 0.5946], ["N", 0.4999, 0.3331, 0.5965], ["N", 0.6681, 0.6645, 0.5953], ["N", 0.8318, 0.9943, 0.5958], ["N", 0.6663, 0.1643, 0.5952], ["N", 0.8333, 0.5019, 0.5974], ["N", 0.0024, 0.8358, 0.5953], ["N", 0.0022, 0.3286, 0.5972], ["Ga", 0.166, 0.6653, 0.5533], ["Ga", 0.3328, 0.9999, 0.5544], ["Ga", 0.1677, 0.1674, 0.5544], ["Ga", 0.3353, 0.5005, 0.5539], ["Ga", 0.4991, 0.8332, 0.5528], ["Ga", 0.4994, 0.3339, 0.5542], ["Ga", 0.6664, 0.6653, 0.5536], ["Ga", 0.8335, 0.9992, 0.5534], ["Ga", 0.6665, 0.1663, 0.5532], ["Ga", 0.8338, 0.5011, 0.5542], ["Ga", 0.9999, 0.8337, 0.5535], ["Ga", 0.0014, 0.3331, 0.5543], ["N", 0.0, 0.5, 0.5397], ["N", 0.1667, 0.8333, 0.5397], ["N", 0.0, 0.0, 0.5397], ["N", 0.1667, 0.3333, 0.5397], ["N", 0.3333, 0.6667, 0.5397], ["N", 0.3333, 0.1667, 0.5397], ["N", 0.5, 0.5, 0.5397], ["N", 0.6667, 0.8333, 0.5397], ["N", 0.5, 0.0, 0.5397], ["N", 0.6667, 0.3333, 0.5397], ["N", 0.8333, 0.6667, 0.5397], ["N", 0.8333, 0.1667, 0.5397], ["Ga", 0.0, 0.5, 0.4971], ["Ga", 0.1667, 0.8333, 0.4971], ["Ga", 0.0, 0.0, 0.4971], ["Ga", 0.1667, 0.3333, 0.4971], ["Ga", 0.3333, 0.6667, 0.4971], ["Ga", 0.3333, 0.1667, 0.4971], ["Ga", 0.5, 0.5, 0.4971], ["Ga", 0.6667, 0.8333, 0.4971], ["Ga", 0.5, 0.0, 0.4971], ["Ga", 0.6667, 0.3333, 0.4971], ["Ga", 0.8333, 0.6667, 0.4971], ["Ga", 0.8333, 0.1667, 0.4971], ["N", 0.1667, 0.6667, 0.4832], ["N", 0.3333, 1.0, 0.4832], ["N", 0.1667, 0.1667, 0.4832], ["N", 0.3333, 0.5, 0.4832], ["N", 0.5, 0.8333, 0.4832], ["N", 0.5, 0.3333, 0.4832], ["N", 0.6667, 0.6667, 0.4832], ["N", 0.8333, 1.0, 0.4832], ["N", 0.6667, 0.1667, 0.4832], ["N", 0.8333, 0.5, 0.4832], ["N", 0.0, 0.8333, 0.4832], ["N", 1.0, 0.3333, 0.4832], ["Ga", 0.1667, 0.6667, 0.4406], ["Ga", 0.3333, 1.0, 0.4406], ["Ga", 0.1667, 0.1667, 0.4406], ["Ga", 0.3333, 0.5, 0.4406], ["Ga", 0.5, 0.8333, 0.4406], ["Ga", 0.5, 0.3333, 0.4406], ["Ga", 0.6667, 0.6667, 0.4406], ["Ga", 0.8333, 1.0, 0.4406], ["Ga", 0.6667, 0.1667, 0.4406], ["Ga", 0.8333, 0.5, 0.4406], ["Ga", 0.0, 0.8333, 0.4406], ["Ga", 1.0, 0.3333, 0.4406], ["N", 0.0, 0.5, 0.4267], ["N", 0.1667, 0.8333, 0.4267], ["N", 0.0, 0.0, 0.4267], ["N", 0.1667, 0.3333, 0.4267], ["N", 0.3333, 0.6667, 0.4267], ["N", 0.3333, 0.1667, 0.4267], ["N", 0.5, 0.5, 0.4267], ["N", 0.6667, 0.8333, 0.4267], ["N", 0.5, 0.0, 0.4267], ["N", 0.6667, 0.3333, 0.4267], ["N", 0.8333, 0.6667, 0.4267], ["N", 0.8333, 0.1667, 0.4267], ["Ga", 0.0, 0.5, 0.3842], ["Ga", 0.1667, 0.8333, 0.3842], ["Ga", 0.0, 0.0, 0.3842], ["Ga", 0.1667, 0.3333, 0.3842], ["Ga", 0.3333, 0.6667, 0.3842], ["Ga", 0.3333, 0.1667, 0.3842], ["Ga", 0.5, 0.5, 0.3842], ["Ga", 0.6667, 0.8333, 0.3842], ["Ga", 0.5, 0.0, 0.3842], ["Ga", 0.6667, 0.3333, 0.3842], ["Ga", 0.8333, 0.6667, 0.3842], ["Ga", 0.8333, 0.1667, 0.3842], ["N", 0.1667, 0.6667, 0.3703], ["N", 0.3333, 1.0, 0.3703], ["N", 0.1667, 0.1667, 0.3703], ["N", 0.3333, 0.5, 0.3703], ["N", 0.5, 0.8333, 0.3703], ["N", 0.5, 0.3333, 0.3703], ["N", 0.6667, 0.6667, 0.3703], ["N", 0.8333, 1.0, 0.3703], ["N", 0.6667, 0.1667, 0.3703], ["N", 0.8333, 0.5, 0.3703], ["N", 0.0, 0.8333, 0.3703], ["N", 1.0, 0.3333, 0.3703], ["H", 0.3333, 1.0, 0.3481], ["H", 0.1667, 0.1667, 0.3481], ["H", 0.3333, 0.5, 0.3481], ["H", 0.5, 0.8333, 0.3481], ["H", 0.6667, 0.6667, 0.3481], ["H", 0.6667, 0.1667, 0.3481], ["H", 0.8333, 0.5, 0.3481], ["H", 0.0, 0.8333, 0.3481], ["H", 1.0, 0.3333, 0.3481], ["Ga", 0.0012, 0.5012, 0.0008], ["Ga", 0.1633, 0.8279, 0.998], ["Ga", 0.0044, 0.0018, 0.0003], ["Ga", 0.1613, 0.3308, 0.0028], ["Ga", 0.3347, 0.6737, 0.9984], ["Ga", 0.3328, 0.1711, 0.9992], ["Ga", 0.4998, 0.4957, 0.9967], ["Ga", 0.6614, 0.8278, 0.9997], ["Ga", 0.5012, 0.0067, 0.0004], ["Ga", 0.6705, 0.3421, 0.0046], ["Ga", 0.8352, 0.6702, 0.0008], ["Ga", 0.8344, 0.1732, 0.0013], ["N", 0.1692, 0.6682, 0.0142], ["N", 0.3291, 0.9999, 0.0119], ["N", 0.1669, 0.1666, 0.0156], ["N", 0.3352, 0.503, 0.011], ["N", 0.5009, 0.8383, 0.0135], ["N", 0.4983, 0.3348, 0.0145], ["N", 0.6638, 0.6625, 0.0137], ["N", 0.8319, 0.9996, 0.0114], ["N", 0.6671, 0.1706, 0.0156], ["N", 0.8399, 0.5085, 0.0152], ["N", 0.0017, 0.8349, 0.0142], ["N", 0.9984, 0.3358, 0.0163], ["Ga", 0.1672, 0.6672, 0.0562], ["Ga", 0.3319, 0.9997, 0.0554], ["Ga", 0.1668, 0.1661, 0.057], ["Ga", 0.3346, 0.5012, 0.0553], ["Ga", 0.4999, 0.834, 0.0561], ["Ga", 0.4985, 0.3337, 0.0566], ["Ga", 0.6659, 0.6652, 0.0561], ["Ga", 0.8332, 0.9998, 0.0557], ["Ga", 0.6665, 0.1666, 0.0573], ["Ga", 0.8354, 0.5021, 0.0572], ["Ga", 0.0008, 0.8334, 0.0564], ["Ga", 0.9996, 0.334, 0.0575], ["N", 0.0, 0.5, 0.0704], ["N", 0.1667, 0.8333, 0.0704], ["N", 0.0, 0.0, 0.0704], ["N", 0.1667, 0.3333, 0.0704], ["N", 0.3333, 0.6667, 0.0704], ["N", 0.3333, 0.1667, 0.0704], ["N", 0.5, 0.5, 0.0704], ["N", 0.6667, 0.8333, 0.0704], ["N", 0.5, 0.0, 0.0704], ["N", 0.6667, 0.3333, 0.0704], ["N", 0.8333, 0.6667, 0.0704], ["N", 0.8333, 0.1667, 0.0704], ["Ga", 0.0, 0.5, 0.1129], ["Ga", 0.1667, 0.8333, 0.1129], ["Ga", 0.0, 0.0, 0.1129], ["Ga", 0.1667, 0.3333, 0.1129], ["Ga", 0.3333, 0.6667, 0.1129], ["Ga", 0.3333, 0.1667, 0.1129], ["Ga", 0.5, 0.5, 0.1129], ["Ga", 0.6667, 0.8333, 0.1129], ["Ga", 0.5, 0.0, 0.1129], ["Ga", 0.6667, 0.3333, 0.1129], ["Ga", 0.8333, 0.6667, 0.1129], ["Ga", 0.8333, 0.1667, 0.1129], ["N", 0.1667, 0.6667, 0.1269], ["N", 0.3333, 1.0, 0.1269], ["N", 0.1667, 0.1667, 0.1269], ["N", 0.3333, 0.5, 0.1269], ["N", 0.5, 0.8333, 0.1269], ["N", 0.5, 0.3333, 0.1269], ["N", 0.6667, 0.6667, 0.1269], ["N", 0.8333, 1.0, 0.1269], ["N", 0.6667, 0.1667, 0.1269], ["N", 0.8333, 0.5, 0.1269], ["N", 0.0, 0.8333, 0.1269], ["N", 1.0, 0.3333, 0.1269], ["Ga", 0.1667, 0.6667, 0.1694], ["Ga", 0.3333, 1.0, 0.1694], ["Ga", 0.1667, 0.1667, 0.1694], ["Ga", 0.3333, 0.5, 0.1694], ["Ga", 0.5, 0.8333, 0.1694], ["Ga", 0.5, 0.3333, 0.1694], ["Ga", 0.6667, 0.6667, 0.1694], ["Ga", 0.8333, 1.0, 0.1694], ["Ga", 0.6667, 0.1667, 0.1694], ["Ga", 0.8333, 0.5, 0.1694], ["Ga", 0.0, 0.8333, 0.1694], ["Ga", 1.0, 0.3333, 0.1694], ["N", 0.0, 0.5, 0.1833], ["N", 0.1667, 0.8333, 0.1833], ["N", 0.0, 0.0, 0.1833], ["N", 0.1667, 0.3333, 0.1833], ["N", 0.3333, 0.6667, 0.1833], ["N", 0.3333, 0.1667, 0.1833], ["N", 0.5, 0.5, 0.1833], ["N", 0.6667, 0.8333, 0.1833], ["N", 0.5, 0.0, 0.1833], ["N", 0.6667, 0.3333, 0.1833], ["N", 0.8333, 0.6667, 0.1833], ["N", 0.8333, 0.1667, 0.1833], ["Ga", 0.0, 0.5, 0.2259], ["Ga", 0.1667, 0.8333, 0.2259], ["Ga", 0.0, 0.0, 0.2259], ["Ga", 0.1667, 0.3333, 0.2259], ["Ga", 0.3333, 0.6667, 0.2259], ["Ga", 0.3333, 0.1667, 0.2259], ["Ga", 0.5, 0.5, 0.2259], ["Ga", 0.6667, 0.8333, 0.2259], ["Ga", 0.5, 0.0, 0.2259], ["Ga", 0.6667, 0.3333, 0.2259], ["Ga", 0.8333, 0.6667, 0.2259], ["Ga", 0.8333, 0.1667, 0.2259], ["N", 0.1667, 0.6667, 0.2398], ["N", 0.3333, 1.0, 0.2398], ["N", 0.1667, 0.1667, 0.2398], ["N", 0.3333, 0.5, 0.2398], ["N", 0.5, 0.8333, 0.2398], ["N", 0.5, 0.3333, 0.2398], ["N", 0.6667, 0.6667, 0.2398], ["N", 0.8333, 1.0, 0.2398], ["N", 0.6667, 0.1667, 0.2398], ["N", 0.8333, 0.5, 0.2398], ["N", 0.0, 0.8333, 0.2398], ["N", 1.0, 0.3333, 0.2398], ["H", 0.3333, 1.0, 0.262], ["H", 0.1667, 0.1667, 0.262], ["H", 0.3333, 0.5, 0.262], ["H", 0.5, 0.8333, 0.262], ["H", 0.6667, 0.6667, 0.262], ["H", 0.6667, 0.1667, 0.262], ["H", 0.8333, 0.5, 0.262], ["H", 0.0, 0.8333, 0.262], ["H", 1.0, 0.3333, 0.262], ["O", 0.589, 0.5262, 0.6509], ["O", 0.1815, 0.9992, 0.8256], ["N", 0.5126, 0.3451, 0.7052], ["O", 0.3343, 0.7151, 0.9584], ["Al", 0.8032, 0.9851, 0.7792], ["O", 0.2296, 0.1474, 0.7737], ["O", 0.4511, 0.45, 0.8958], ["N", 0.9458, 0.5125, 0.858], ["O", 0.8179, 0.6169, 0.7557], ["O", 0.147, 0.4643, 0.9228], ["O", 0.5119, 0.2415, 0.9217], ["Ta", 0.6753, 0.302, 0.7203], ["Al", 0.3163, 0.1595, 0.8387], ["O", 0.9846, 0.8566, 0.9082], ["Al", 0.4819, 0.8204, 0.6635], ["N", 0.9411, 0.0011, 0.8073], ["Al", 0.1863, 0.8477, 0.814], ["Al", 0.1646, 0.8476, 0.7154], ["O", 0.5499, 0.2312, 0.7566], ["Al", 0.5406, 0.6291, 0.8868], ["O", 0.2405, 0.4362, 0.7969], ["Al", 0.497, 0.4897, 0.7209], ["O", 0.9733, 0.7821, 0.7021], ["O", 0.7091, 0.8755, 0.7511], ["Al", 0.1615, 0.6316, 0.9398], ["O", 0.8022, 0.1259, 0.6483], ["O", 0.2203, 0.7541, 0.8408], ["O", 0.2482, 0.38, 0.6481], ["O", 0.4503, 0.2152, 0.8125], ["O", 0.5412, 0.1367, 0.6958], ["O", 0.3589, 0.5026, 0.7051], ["O", 0.8457, 0.7336, 0.6494], ["O", 0.0118, 0.509, 0.7845], ["O", 0.3255, 0.9377, 0.7887], ["O", 0.6072, 0.7593, 0.9617], ["O", 0.9384, 0.1725, 0.9188], ["O", 0.8641, 0.739, 0.8519], ["Al", 0.6714, 0.6566, 0.9444], ["Al", 0.1503, 0.1693, 0.9461], ["Ta", 0.6648, 0.2214, 0.9448], ["O", 0.2117, 0.2355, 0.8328], ["Al", 0.1509, 0.6478, 0.6657], ["O", 0.7928, 0.2498, 0.694], ["O", 0.8178, 0.3447, 0.7485], ["Al", 0.4206, 0.3395, 0.929], ["N", 0.7487, 0.2531, 0.9058], ["O", 0.1667, 0.6962, 0.9046], ["O", 0.6661, 0.661, 0.7059], ["Al", 0.1666, 0.369, 0.8307], ["Ta", 0.1451, 0.6127, 0.8681], ["O", 0.6631, 0.3029, 0.6485], ["O", 0.5257, 0.4901, 0.955], ["O", 0.2389, 0.2794, 0.917], ["O", 0.3078, 0.024, 0.7301], ["Ta", 0.3665, 0.0977, 0.7682], ["Al", 0.4931, 0.782, 0.9364], ["Al", 0.2715, 0.4474, 0.9003], ["Al", 0.827, 0.6409, 0.7171], ["Al", 0.8827, 0.6017, 0.8336], ["Al", 0.9002, 0.8258, 0.8164], ["Al", 0.0212, 0.8542, 0.6662], ["O", 0.526, 0.9876, 0.6498], ["O", 0.6, 0.7764, 0.6459], ["O", 0.6419, 0.9378, 0.9229], ["Al", 0.9879, 0.6469, 0.7712], ["O", 0.8351, 0.7052, 0.9605], ["O", 0.0444, 0.9962, 0.9604], ["O", 0.7007, 0.697, 0.9071], ["Al", 0.6296, 0.4158, 0.6718], ["O", 0.3041, 0.6395, 0.7483], ["N", 0.209, 0.4773, 0.8639], ["O", 0.1193, 0.7778, 0.9588], ["O", 0.7817, 0.9141, 0.6876], ["Al", 0.3043, 0.6367, 0.7108], ["Al", 0.1247, 0.1053, 0.8043], ["Al", 0.6122, 0.7898, 0.8219], ["O", 0.0939, 0.2684, 0.9661], ["O", 0.705, 0.9719, 0.8137], ["Al", 0.8511, 0.8159, 0.8844], ["O", 0.8934, 0.1563, 0.7656], ["Ta", 0.3802, 0.5793, 0.776], ["O", 0.4951, 0.7838, 0.7004], ["O", 0.8283, 0.2236, 0.9627], ["O", 0.0021, 0.0029, 0.6504], ["O", 0.6566, 0.3059, 0.8552], ["Al", 0.2103, 0.3584, 0.6851], ["O", 0.0993, 0.7622, 0.6467], ["N", 0.7781, 0.4789, 0.6987], ["O", 0.5527, 0.0192, 0.8805], ["O", 0.9893, 0.2669, 0.8188], ["O", 0.3198, 0.2147, 0.961], ["N", 0.9954, 0.7342, 0.806], ["Ta", 0.8972, 0.313, 0.7825], ["O", 0.2349, 0.7489, 0.6974], ["Al", 0.9046, 0.069, 0.67], ["O", 0.374, 0.1827, 0.6509], ["Al", 0.6637, 0.8292, 0.7162], ["O", 0.0233, 0.4926, 0.9616], ["Al", 0.8262, 0.335, 0.8684], ["O", 0.8384, 0.9683, 0.8723], ["O", 0.8264, 0.1799, 0.8602], ["Al", 0.6607, 0.1521, 0.6664], ["Ta", 0.7743, 0.0697, 0.8974], ["O", 0.2362, 0.223, 0.6997], ["O", 0.1054, 0.7598, 0.7476], ["O", 0.0032, 0.4843, 0.6509], ["O", 0.4237, 0.6533, 0.9094], ["Al", 0.0038, 0.3287, 0.9431], ["Al", 0.6822, 0.5884, 0.7807], ["O", 0.4595, 0.7201, 0.8024], ["Al", 0.6908, 0.7088, 0.6659], ["O", 0.0192, 0.2375, 0.6831], ["Al", 0.6297, 0.3134, 0.8158], ["O", 0.6905, 0.3745, 0.9651], ["O", 0.7382, 0.2523, 0.8047], ["Ta", 0.5373, 0.1727, 0.8839], ["O", 0.7195, 0.4967, 0.8109], ["O", 0.7242, 0.7386, 0.8021], ["O", 0.318, 0.6951, 0.6481], ["O", 0.1389, 0.4948, 0.6936], ["N", 0.517, 0.5308, 0.7607], ["O", 0.5884, 0.7174, 0.8554], ["Al", 0.8661, 0.0871, 0.833], ["O", 0.5299, 0.0493, 0.9612], ["Al", 0.0035, 0.8302, 0.9436], ["Al", 0.9661, 0.3653, 0.6818], ["Ta", 0.3478, 0.1498, 0.691], ["O", 0.3631, 0.1362, 0.8725], ["O", 0.1917, 0.9613, 0.6832]]}, "definitions": "The barrier for holes is the channel's valence edge less the insulator's, and that for electrons is the insulator's conduction edge less the channel's. By our own rule, the glass's valence edge passes over one filled level for every 20 anions, which in oxides usually puts it 0.2 to 0.7 eV under the highest, and with nitrogen can put it further. Its conduction edge passes over up to as many empty levels that are spread over fewer than ten atoms.", "run_times": ["r²SCAN and HSE06 on the channel's crystal (4 atoms): 11 s on 16 vCPUs (Intel Xeon).", "melt, quench and vibrations of the glass with PET-MAD, 6 runs (118 atoms): 2,438 to 2,693 s each on 4 vCPUs (AMD EPYC).", "r²SCAN relaxation of the glass in the DFT code, 6 runs (118 atoms): 90 to 582 s each on 16 vCPUs (AMD EPYC, Intel Xeon).", "levels of the glass in the DFT code, once with HSE06 and twice with dielectric-dependent PBE0, 6 runs (118 atoms): 166 to 440 s each on 16 vCPUs (AMD EPYC, Intel Xeon).", "melt and quench of the insulator on the channel with PET-MAD, 10 runs (297 atoms): 1,401 to 1,637 s each on 16 vCPUs (AMD EPYC).", "r²SCAN relaxation of the stack in the DFT code, 10 runs (387 atoms): 356 to 1,116 s each on 16 vCPUs (AMD EPYC, Intel Xeon)."]}